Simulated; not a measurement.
{"formula": "Hf4Bi3S", "space_group": "Pmmn", "property": "electric field gradients and quadrupole couplings", "method": {"name": "r²SCAN+rVV10", "program": "dft", "known_error": "In our tests on 74 crystals, 83 quadrupole couplings of various elements lay typically 10% from the measured ones, and within 25% four times in five, though small ones can be far off."}, "notes": ["The gradients are for atoms at rest. Vzz is the tensor's principal value of largest size. A coupling is the size of eQVzz/h, for the isotope's tabulated quadrupole moment Q (Stone, IAEA, INDC(NDS)-0833, 2021, and for Bi arXiv:2503.19488). A site's number counts its element's sites in the structure's order. The gradients are calculated with harder PAW data than usual, which can change the gradients at elements other than Bi by about a tenth.", "Spin–orbit coupling is left out, which can move the gradients at and beside Hf and Bi. In our tests it moved some heavy elements' by next to nothing, and Bi's in Bi₂Se₃ by over half."], "caution": "Some of these results are doubtful; see the notes after them.", "values": {"sites": {"Hf1": {"Vzz_1e21_V_per_m2": -15.8, "asymmetry": 0.49, "isotope": "177Hf", "quadrupole_coupling_size_MHz": 1286, "highest_NQR_line_MHz": 269}, "Hf2": {"Vzz_1e21_V_per_m2": 12.9, "asymmetry": 0.27, "isotope": "177Hf", "quadrupole_coupling_size_MHz": 1049, "highest_NQR_line_MHz": 223}, "Hf3": {"Vzz_1e21_V_per_m2": 15.3, "asymmetry": 0.36, "isotope": "177Hf", "quadrupole_coupling_size_MHz": 1251, "highest_NQR_line_MHz": 265}, "Bi1": {"Vzz_1e21_V_per_m2": -49.0, "asymmetry": 0.18, "Vzz_axis": "along a", "isotope": "209Bi", "quadrupole_coupling_size_MHz": 500, "highest_NQR_line_MHz": 83.2}, "Bi2": {"Vzz_1e21_V_per_m2": 37.7, "asymmetry": 0.09, "Vzz_axis": "along c (towards a neighbouring Hf)", "isotope": "209Bi", "quadrupole_coupling_size_MHz": 385, "highest_NQR_line_MHz": 64.1}, "S": {"Vzz_1e21_V_per_m2": -1.46, "asymmetry": 0.64, "isotope": "33S", "quadrupole_coupling_size_MHz": 2.46, "highest_NQR_line_MHz": 1.31}}}, "structure": {"origin_choice": 2, "cell": {"a": 5.197, "b": 10.441, "c": 7.474}, "sites": [["Hf", "2a", 0.25, 0.25, 0.1047], ["Hf", "2b", 0.25, 0.75, 0.1465], ["Hf", "4e", 0.25, 0.511, 0.8844], ["Bi", "2a", 0.25, 0.25, 0.6829], ["Bi", "4e", 0.25, 0.0085, 0.3098], ["S", "2b", 0.25, 0.75, 0.8019]], "relaxed_in": "r²SCAN+rVV10", "starting_structure": "a calculated one from the Alexandria database"}, "ground_state": {"method": "r²SCAN+rVV10", "program": "dft", "energy_above_hull_meV_per_atom": 83, "magnetic_order": "none"}, "notes_on_the_results": {"notes": ["By Löwdin's projections, Bi1's p orbital along the axis of Vzz holds 1.24 electrons, and the two across it 1.11 each on average; Bi2's p orbital along the axis of Vzz holds 1.10 electrons, and the two across it 1.21 each on average. These counts move charge from anions to cations, so they compare only between sites with like neighbours, and to about 0.03 electron. In our tests an imbalance of under 0.2 electron followed the gradient poorly.", "At Hf1, Hf2, Hf3 and S, a coarser mesh of k-points may change the gradient by up to a quarter, or by 0.04 × 10²¹ V/m² where it is small."]}, "run_times": {"this_property": ["r²SCAN+rVV10 single point with electric field gradients, 2 runs (16 atoms, 800 eV cutoff): 2.5 min (210 k-points) and 3.0 min (490 k-points) on 16 vCPUs (Intel Xeon).", "r²SCAN+rVV10 single point (16 atoms, 210 k-points): 42 s on 16 vCPUs (Intel Xeon).", "Together these used 98 vCPU-minutes."]}}